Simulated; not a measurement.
{"formula": "Tl2ReCl2F4", "space_group": "C2/m", "property": "altermagnetism and spin splitting", "method": {"name": "r²SCAN+rVV10", "program": "dft", "known_error": "Its classing of a given order agreed with a second analysis for all 137 antiferromagnets in our tests, so it is as sure as the calculated order and structure."}, "notes": ["In the calculated order, spins are opposed in all of the Re–Re pairs at 5.00 Å and in none at 6.28 Å. The real crystal's pattern can be another.", "The values leave out spin–orbit coupling.", "The remaining notes are on the crystal's structure and ground state.", "Without a U, the gap in r²SCAN+rVV10 of a compound with moments on an open d shell can be several times too narrow.", "With spin–orbit coupling a gap in r²SCAN+rVV10 is usually too narrow, so it needn't be nearer the real one than the gap without.", "The magnetic orders were compared without spin–orbit coupling, which is strong on Re, and can change which is lowest.", "r²SCAN+rVV10 can choose the wrong magnetic order, or give one to a crystal that really has none."], "caution": "The crystal's structure or ground state is in some doubt; see the notes after the results.", "values": {"is_altermagnet": false, "largest_spin_moment_within_a_sphere_μB": 1.41}, "structure": {"cell": {"a": 11.283, "b": 6.277, "c": 4.996, "beta": 93.34}, "sites": [["Tl", "4i", 0.3627, 0, 0.3008], ["Re", "2a", 0, 0, 0], ["Cl", "4i", 0.181, 0, 0.7862], ["F", "8j", 0.0627, 0.2317, 0.2302]], "relaxed_in": "r²SCAN+rVV10", "starting_structure": "a calculated one from the Alexandria database"}, "ground_state": {"method": "r²SCAN+rVV10", "program": "dft", "energy_above_hull_meV_per_atom": 32, "magnetic_order": "antiferromagnetic"}, "notes_on_the_results": {"notes": ["It isn't an altermagnet, since a translation takes one spin's atoms to the other's, which makes the two spins' bands the same at every k-point. None of the orders that were searched is one.", "The remaining notes are on the crystal's structure and ground state.", "The crystal's strongest bonds, judged by their lengths, formed layers before its relaxation, and now form a three-dimensional network."]}}